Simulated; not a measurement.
{"formula": "ZrRu6Al5", "space_group": "Immm", "property": "orbital make-up of the electronic states", "method": {"name": "r²SCAN, with Löwdin's projections of the states", "program": "our DFT code", "known_error": "In our tests on 61 crystals, our DFT code and VASP agreed within 0.05 eV on a centre and 1 point on a share nine times in ten, but another choice of orbitals often changes a share by 10 to 60% of itself, and typically moves a centre by 0.1 eV, or by 0.3 for an early metal's d and 0.7 for a metal's p."}, "notes": ["Our DFT code projects the states on free atoms' orbitals, made orthogonal by Löwdin's method, and our own script averages over energy, so counts and shares are approximate.", "A shell's centre is the mean energy of the middle 80% of its filled states, over all its element's atoms, and its marks are the means around their 10% and 90% points. Its count includes its share of the bonds, so a formally empty shell has one too.", "Energies are from the Fermi level, and states are counted down to −12 eV, or −17 for Zr 4d and Al 3p. A shell may have gaps between its marks, so its centre is a mean and needn't be a level. Weight in a distant band can pull a mark far out, and the centre too.", "Densities of states are of both spins, and are converged to about 5%, except beside narrow peaks and in dips. Those at the Fermi level are averaged over about 0.1 eV, so beside a steep edge they take in its tail.", "The rest of the states lies in shells that aren't named, such as most elements' outer s, or in no orbital, as between the atoms. Most metals' empty p shells aren't projected on, so their neighbours' counts and shares take in part of that weight."], "values": {"filled_shells": {"Zr 4d": {"electrons_per_atom": 2.9, "centre_eV": -2.76, "lower_mark_eV": -5.2, "upper_mark_eV": -1.1}, "Ru 4d": {"electrons_per_atom": 7.5, "centre_eV": -2.08, "lower_mark_eV": -4.5, "upper_mark_eV": -0.4}, "Al 3p": {"electrons_per_atom": 2.0, "centre_eV": -3.41, "lower_mark_eV": -6.6, "upper_mark_eV": -0.8}}, "states_at_the_fermi_level_per_eV_per_atom": 0.79, "mean_states_per_eV_per_atom_in_ranges_from_the_fermi_level": {"−1.5 to 0 eV": 1.19, "−0.3 to 0 eV": 0.94, "0 to 0.3 eV": 0.55, "0 to 1.5 eV": 0.26}, "shares_at_the_fermi_level_percent": {"Ru 4d": 83, "Al 3p": 9, "Zr 4d": 2, "the rest": 6}, "states_at_the_fermi_level_per_eV_per_atom_of_its_element": {"Zr 4d": 0.2, "Ru 4d": 1.31, "Al 3p": 0.18}}, "structure": {"cell": {"a": 4.296, "b": 6.075, "c": 12.846}, "sites": [["Zr", "2a", 0, 0, 0], ["Ru", "4h", 0, 0.2362, 0.5], ["Ru", "8l", 0, 0.2569, 0.171], ["Al", "2d", 0.5, 0, 0.5], ["Al", "4i", 0, 0, 0.3311], ["Al", "4j", 0.5, 0, 0.165]], "relaxed_in": "r²SCAN", "starting_structure": "a calculated one from the Alexandria database"}, "ground_state": {"method": "r²SCAN", "program": "our DFT code", "energy_above_hull_meV_per_atom": 4, "magnetic_order": "none"}, "notes_on_the_results": {"notes": ["Within 1.5 eV of the Fermi level the density of states, per eV and atom and averaged over about 0.1 eV, is highest (1.42) at −1.45 eV. Within 1.5 eV of the Fermi level it is lowest (0.10) at +1.45 eV."]}, "run_times": {"this_property": ["Our DFT code, r²SCAN single point with density of states (12 atoms, 9×9×9 k-mesh, 16×16×16 k-mesh for the density of states): 43 s on 16 vCPUs (AMD EPYC)."]}}